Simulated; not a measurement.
{"formula": "C12H15O2S4Sb", "space_group": "P-1", "property": "Bader charges", "method": {"name": "r²SCAN+rVV10, with Bader's analysis of the density", "program": "our DFT code", "known_error": "In our tests on over 100 crystals, our DFT code's and VASP's mean charges of an element differed by 0.01 e in the median, and by about 0.3 e at most, in perchlorates, where our DFT code's match a calculation with all the electrons."}, "notes": ["Sites are numbered by element in the order of the structure's list, and are given only where an element's atoms differ by 0.05 e or more.", "A Bader charge is not an oxidation state: in a salt it's usually smaller, and in an alloy it also counts how the atoms share the space.", "Our own script averages the atoms' charges, and gives any maximum of the density on a bond between two like atoms of a non-metal or metalloid to those atoms.", "The values leave out spin–orbit coupling.", "The remaining notes are on the crystal's structure and ground state.", "In a crystal of molecules, the gap in r²SCAN+rVV10 was typically 35 to 45% narrower than by G₀W₀ in our tests."], "structure": {"cell": {"a": 5.759, "b": 8.936, "c": 15.88, "alpha": 84.1, "beta": 84.25, "gamma": 77.75}, "sites": [["Sb", "2i", 0.1305, 0.0579, 0.3186], ["H", "2i", 0.1152, 0.3154, 0.8722], ["H", "2i", 0.1005, 0.4293, 0.5692], ["H", "2i", 0.1894, 0.2634, 0.6399], ["H", "2i", 0.2302, 0.6256, 0.2154], ["H", "2i", 0.2517, 0.7664, 0.801], ["H", "2i", 0.2563, 0.2091, 0.0577], ["H", "2i", 0.269, 0.7308, 0.0323], ["H", "2i", 0.3119, 0.3897, 0.014], ["H", "2i", 0.3044, 0.9094, 0.9784], ["H", "2i", 0.3386, 0.3713, 0.2934], ["H", "2i", 0.3578, 0.5116, 0.8789], ["H", "2i", 0.3376, 0.4866, 0.6823], ["H", "2i", 0.4186, 0.6579, 0.3515], ["H", "2i", 0.4509, 0.2961, 0.1051], ["H", "2i", 0.485, 0.5093, 0.5799], ["C", "2i", 0.0534, 0.2837, 0.2508], ["C", "2i", 0.0678, 0.4276, 0.8383], ["C", "2i", 0.1259, 0.5392, 0.2111], ["C", "2i", 0.1435, 0.6817, 0.7977], ["C", "2i", 0.1863, 0.3956, 0.2555], ["C", "2i", 0.2029, 0.5381, 0.8422], ["C", "2i", 0.2533, 0.3478, 0.5935], ["C", "2i", 0.2711, 0.2083, 0.4704], ["C", "2i", 0.3525, 0.9108, 0.1448], ["C", "2i", 0.3929, 0.2782, 0.0443], ["C", "2i", 0.3985, 0.8026, 0.0101], ["C", "2i", 0.426, 0.4259, 0.628], ["O", "2i", 0.3846, 0.2651, 0.5232], ["O", "2i", 0.4971, 0.8413, 0.0841], ["S", "2i", 0.0234, 0.7754, 0.5269], ["S", "2i", 0.0566, 0.9536, 0.1471], ["S", "2i", 0.4666, 0.1133, 0.3938], ["S", "2i", 0.4924, 0.0469, 0.7763]], "relaxed_in": "r²SCAN+rVV10", "starting_structure": "a measured one from the Crystallography Open Database"}, "values": {"mean_charges_e": {"Sb": 1.27, "H": 0.05, "C": 0.04, "O": -1.13, "S": -0.04}, "charges_of_unlike_sites_e": {"H1": 0.08, "H2": 0.06, "H3": 0.05, "H4": 0.05, "H5": 0.05, "H6": 0.04, "H7": 0.05, "H8": 0.02, "H9": 0.07, "H10": 0.06, "H11": 0.04, "H12": 0.05, "H13": 0.02, "H14": 0.03, "H15": 0.03, "C1": -0.39, "C2": -0.05, "C3": -0.05, "C4": -0.04, "C5": -0.04, "C6": -0.05, "C7": 0.4, "C8": 0.18, "C9": 0.12, "C10": -0.01, "C11": 0.4, "C12": -0.01, "S1": 0.1, "S2": 0.1, "S3": -0.19, "S4": -0.18}, "mean_basin_volumes_Å3": {"Sb": 26.4, "H": 6.8, "C": 10.4, "O": 13.5, "S": 28.0}}, "ground_state": {"method": "r²SCAN+rVV10", "program": "our DFT code", "energy_above_hull_meV_per_atom": 185, "magnetic_order": "none"}, "run_times": {"this_property": ["Our DFT code, r²SCAN+rVV10 single point with Bader charges (68 atoms, 56 k-points): 31 s on 16 vCPUs (AMD EPYC)."]}}